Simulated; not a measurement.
{"formula": "YMgZn4", "space_group": "P6/mmm", "property": "plasma frequency and Fermi velocity", "method": {"name": "r²SCAN", "program": "The DFT code and BoltzTraP2 26.3.1", "known_error": "In our tests on 28 metals, its plasma frequencies missed the measured ones by 13% in the median and were mostly too high, most of all in the magnets Fe and FeSn, at 1.7 and 2.6 times the measured."}, "notes": ["BoltzTraP2 interpolated the bands from 384 irreducible k-points. The sums over the Fermi surface are at 300 K, without spin–orbit coupling. The plasma frequency is Drude's, unscreened. All electrons are taken to have one mean free path λ, which isn't calculated. Correlations that make electrons heavier are left out."], "structure": {"cell": {"a": 4.299, "c": 6.817}, "sites": [["Y", "1a", 0, 0, 0], ["Mg", "1b", 0, 0, 0.5], ["Zn", "4h", "1/3", "2/3", 0.2833]], "relaxed_in": "r²SCAN", "starting_structure": "a calculated one from the Alexandria database"}, "values": {"plasma_frequency_eV": 5.82, "rms_fermi_velocity_1e5_m_per_s": 6.97, "resistivity_times_mean_free_path_1e-16_ohm_m2": 10.7, "lowest_plasma_frequency_eV": 5.54, "highest_plasma_frequency_eV": 5.96, "resistivity_times_mean_free_path_along_best_axis_1e-16_ohm_m2": 10.2, "resistivity_times_mean_free_path_along_worst_axis_1e-16_ohm_m2": 11.8}, "ground_state": {"method": "r²SCAN", "program": "dft", "energy_above_hull_meV_per_atom": 0, "magnetic_order": "none"}, "notes_on_the_results": {"notes": ["The plasma frequency is 5.96 eV in the ab plane and 5.54 along c, with a root mean square of 5.82. On their own k-mesh, these sums have 0.49 states per eV and atom at the Fermi level.", "The resistivity times λ is 10.2 × 10⁻¹⁶ Ω m² in the ab plane and 11.8 along c, with a harmonic mean of 10.7."]}, "run_times": {"this_property": ["r²SCAN single point with band energies, 4 runs (6 atoms, 486 k-points): from 11 s (bands at 64 k-points) to 17 s (bands at 320 k-points) on 4 vCPUs (AMD EPYC), summing to 58 s.", "r²SCAN single point with band energies (6 atoms, 486 k-points, bands at 384 k-points): 8 s on 16 vCPUs (AMD EPYC).", "BoltzTraP2, band interpolation and Boltzmann transport, 3 runs (6 atoms, 5 bands): from 16 s (64 irreducible k-points) to 18 s (162 irreducible k-points) on 4 vCPUs (AMD EPYC), summing to 51 s.", "Together these used 9.4 vCPU-minutes."]}}